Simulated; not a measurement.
{"material": "amorphous SiO₂/largely crystalline HfO₂ with an oxide layer of 75% B and 25% Sn", "family": "dipole layers between amorphous silica and largely crystalline hafnia", "design": {"dopant": "Sn", "codopant": "B", "share": 75}, "added_cations_1e14_per_cm2": {"B": 5.44, "Sn": 1.81}, "method": "Learned potentials made this structure. NEP89 quenched the two films, and PET-MAD relaxed them, and then, with every mass set to 25 u, melted the middle of the stack at 5000 K, held it at 3200 K for 4.5 ps, cooled it to 1400 K in 9 ps and then to 100 K, and relaxed it. r²SCAN at 500 eV (PAW, Γ point, dipole correction) then relaxed it for up to 12 steps, towards 0.12 eV/Å. Atoms tagged 0 stayed where the potentials put them, and those tagged 2 moved as one body. The undoped stacks' and crystalline oxides' values were calculated beforehand in the DFT code, with the same PAW files. A threshold shift is the vacuum step of a blank, which is the same stack with a layer of HfO₂, less this stack's.", "check_against_measurements": "This method missed its check: for six elements, differences between mean shifts were 0.32 V off, where 0.25 was allowed and predicting no change gives 0.44. That supports a large change's direction, and not its size. The other quantities are unchecked. No measured shift was compared for B. No measured shift was compared for Sn.", "limits": "There is no silicon channel, gate metal or fixed charge, and the layer was put at the interface by hand. The potentials have no explicit long-range electrostatics. PET-MAD's energies favour large dipoles more than r²SCAN's do, so it probably exaggerates differences between layers. The slab's free faces can set its gap. The melt's height is fixed by an assumed volume for each oxide, which the added thickness mostly repeats.", "note": "This is one small glass. Its step scatters from glass to glass by 0.6 to 1.2 V, depending on the layer, so only the mean of many is a prediction. A state's shares are as the DFT code divides it among the atoms, and another division would give other shares.", "zero_of_the_shifts": "The blank only adds HfO₂ to HfO₂, which should shift nothing, yet its vacuum step lies 0.26 ± 0.05 V from that of the stack with no layer, for an unknown cause. So the zero of these shifts is unsure by about that much, and those from the blank were mostly more negative than the measured ones. This layer's mean shift is negative from the blank and positive from the stack with no layer, so the calculation doesn't show which way it moves a threshold.", "threshold_shift_of_all_cells_V": {"mean": -0.013, "standard_error": 0.08, "cells": 111, "mean_from_the_stack_with_no_layer": 0.24}, "r2SCAN": {"vacuum_step_hafnia_less_silica_eV": -0.432, "slab_gap_eV": 3.111, "highest_filled_state_shares": {"O": 0.95, "Si": 0.0, "Hf": 0.05, "B": 0.0, "Sn": 0.0}, "lowest_empty_state_shares": {"O": 0.54, "Si": 0.0, "Hf": 0.06, "B": 0.04, "Sn": 0.36}, "threshold_shift_V": -1.161, "largest_force_left_eV_per_angstrom": 1.428, "dopants": {"B": {"effective_coordination_number": 2.96, "oxygen_bond_angstrom": 1.378, "share_of_its_oxygens_on_Si": 0.28, "share_of_its_oxygens_on_Hf": 0.61}, "Sn": {"effective_coordination_number": 4.71, "oxygen_bond_angstrom": 1.996, "share_of_its_oxygens_on_Si": 0.0, "share_of_its_oxygens_on_Hf": 0.67}}, "Si_O_Si_bridges": 45, "oxygens_on_one_Si": 6, "O_O_bonds": 0}, "structure_from_the_learned_potentials": {"cell_angstrom": [10.5, 10.5, 29.0], "elements": "O O O Si O Si O Si O O O Si Si O Si O Si O O Si O O O Si Si O O O Si Si O Si O Si O Si O Si O Si O O Si O Si O O O O Si O O O O O O O O O O Si O Si O Si O O O O O Si O O O O O Hf O Hf Hf Hf Hf O O O O Hf O O Hf O O Hf O O Hf O O Hf O O O Hf O O O O Hf O Hf Hf O O O Hf O Hf O Hf O Hf O O Hf O O O O O O O O O O Hf Hf O Hf O Hf O O Hf O B O O O O O Sn O Sn B B O O O O B B B O O O", "tags": "000101100101110000010110110111000110101010011011010010101100001101010001111121112211212122222212221121112121221222111212111222212112112122122112111111111111111111111", "positions_angstrom": [[5.747, 2.725, 7.742], [1.735, 3.892, 5.773], [0.318, 4.396, 7.92], [6.278, 3.07, 9.29], [6.294, 5.914, 7.602], [4.022, 3.131, 11.39], [0.915, 3.502, 10.036], [0.259, 4.372, 6.292], [9.318, 0.576, 5.512], [8.185, 5.775, 12.3], [5.131, 6.697, 5.506], [0.523, 8.466, 11.935], [0.582, 4.94, 9.385], [10.198, 2.785, 14.427], [8.843, 1.992, 6.172], [10.344, 5.91, 5.889], [7.461, 5.685, 8.704], [9.013, 8.357, 6.151], [1.593, 8.544, 7.876], [5.983, 9.253, 11.563], [6.5, 4.325, 5.551], [5.549, 9.081, 10.023], [10.172, 9.797, 12.271], [5.953, 2.95, 6.153], [1.683, 7.814, 9.324], [7.279, 8.293, 11.788], [3.918, 0.04, 8.738], [9.885, 5.516, 10.332], [9.752, 5.668, 11.944], [4.236, 8.97, 9.083], [9.634, 3.344, 5.682], [9.035, 6.769, 6.353], [1.346, 0.962, 8.544], [1.744, 2.766, 11.171], [6.71, 2.558, 13.112], [6.416, 5.857, 5.973], [0.54, 8.359, 10.316], [2.049, 9.017, 6.393], [6.911, 1.96, 10.308], [10.226, 0.905, 8.575], [6.956, 6.395, 10.067], [4.352, 7.884, 7.845], [3.193, 3.701, 6.501], [1.632, 6.185, 9.259], [7.05, 6.682, 11.647], [0.735, 9.336, 5.536], [3.077, 8.301, 9.992], [4.844, 8.648, 12.628], [9.304, 1.963, 7.741], [7.173, 1.59, 11.888], [8.743, 6.346, 7.926], [9.842, 10.011, 7.848], [10.273, 4.3, 12.626], [4.4, 3.028, 5.588], [8.71, 1.421, 12.271], [3.531, 5.275, 6.982], [5.09, 3.686, 10.284], [3.106, 1.964, 10.674], [7.236, 1.981, 5.837], [2.794, 10.474, 6.5], [9.833, 9.723, 6.248], [7.792, 6.409, 5.398], [10.047, 0.794, 11.672], [0.853, 1.703, 11.99], [3.943, 6.858, 6.608], [9.773, 0.808, 10.09], [7.516, 4.09, 9.021], [10.422, 7.05, 12.473], [2.828, 7.73, 5.795], [3.059, 2.506, 7.624], [2.815, 0.906, 7.853], [6.303, 0.226, 12.062], [2.563, 0.112, 19.834], [2.667, 5.409, 17.071], [5.038, 7.604, 14.658], [2.139, 8.179, 19.864], [0.504, 5.634, 23.172], [2.859, 6.737, 14.958], [1.123, 6.333, 15.949], [0.625, 10.159, 19.594], [2.255, 8.299, 22.067], [7.503, 5.635, 23.172], [6.677, 6.886, 17.161], [10.407, 6.64, 17.455], [7.505, 6.887, 21.588], [9.823, 8.601, 19.935], [9.253, 8.298, 22.07], [9.334, 0.734, 19.743], [7.502, 4.163, 21.784], [5.75, 3.047, 22.074], [0.503, 9.413, 21.784], [9.252, 4.487, 23.599], [7.505, 0.382, 23.178], [7.501, 1.636, 21.596], [2.169, 2.417, 16.366], [0.503, 0.382, 23.178], [5.758, 9.735, 23.599], [2.253, 4.485, 23.601], [1.978, 3.773, 18.122], [2.488, 2.953, 19.869], [7.506, 9.416, 21.78], [7.241, 1.75, 18.012], [6.176, 3.408, 18.132], [5.636, 2.777, 19.939], [5.748, 1.679, 23.55], [7.548, 9.19, 18.731], [2.252, 6.927, 23.539], [0.484, 7.013, 19.41], [5.753, 6.93, 23.541], [4.002, 5.635, 23.17], [7.257, 0.444, 19.525], [4.0, 4.162, 21.781], [9.251, 9.734, 23.602], [9.255, 1.677, 23.55], [3.959, 9.07, 19.158], [9.041, 6.305, 19.575], [4.37, 6.501, 16.343], [2.251, 1.675, 23.552], [7.238, 7.277, 19.153], [5.751, 4.489, 23.596], [3.966, 1.59, 19.501], [0.433, 1.652, 18.417], [0.791, 9.409, 17.743], [2.251, 3.044, 22.076], [0.503, 6.886, 21.586], [4.004, 6.887, 21.586], [2.256, 9.733, 23.597], [4.425, 2.616, 12.876], [9.256, 6.928, 23.544], [1.185, 8.492, 15.571], [3.297, 10.464, 14.913], [0.503, 1.635, 21.594], [4.187, 2.874, 17.771], [0.11, 0.106, 15.762], [9.251, 3.047, 22.075], [2.952, 8.688, 14.291], [4.0, 1.636, 21.594], [5.756, 8.299, 22.067], [7.104, 4.947, 18.94], [4.005, 0.382, 23.177], [4.008, 9.415, 21.783], [9.323, 3.108, 19.62], [9.24, 4.777, 18.347], [0.503, 4.162, 21.784], [0.68, 9.525, 16.398], [2.674, 4.009, 11.801], [4.023, 0.263, 17.77], [5.694, 4.882, 16.545], [3.942, 7.943, 17.511], [0.256, 5.127, 14.746], [0.247, 2.016, 16.145], [0.115, 3.778, 17.119], [3.872, 1.39, 16.146], [5.483, 2.45, 13.72], [10.402, 4.054, 13.985], [8.078, 4.905, 16.631], [1.955, 8.645, 12.647], [5.754, 6.426, 12.635], [5.52, 7.918, 19.91], [5.267, 7.499, 13.331], [6.912, 5.578, 16.773], [9.852, 1.919, 19.249], [5.335, 2.196, 15.056], [0.848, 5.025, 19.207], [5.344, 0.033, 19.874]]}, "structure_after_r2SCAN": {"cell_angstrom": [10.5, 10.5, 29.0], "elements": "O O O Si O Si O Si O O O Si Si O Si O Si O O Si O O O Si Si O O O Si Si O Si O Si O Si O Si O Si O O Si O Si O O O O Si O O O O O O O O O O Si O Si O Si O O O O O Si O O O O O Hf O Hf Hf Hf Hf O O O O Hf O O Hf O O Hf O O Hf O O Hf O O O Hf O O O O Hf O Hf Hf O O O Hf O Hf O Hf O Hf O O Hf O O O O O O O O O O Hf Hf O Hf O Hf O O Hf O B O O O O O Sn O Sn B B O O O O B B B O O O", "tags": "000101100101110000010110110111000110101010011011010010101100001101010001111121112211212122222212221121112121221222111212111222212112112122122112111111111111111111111", "positions_angstrom": [[5.747, 2.725, 7.742], [1.735, 3.892, 5.773], [0.318, 4.396, 7.92], [6.293, 3.051, 9.272], [6.294, 5.914, 7.602], [4.067, 3.16, 11.443], [0.991, 3.488, 10.004], [0.259, 4.372, 6.292], [9.318, 0.576, 5.512], [8.285, 5.923, 12.308], [5.131, 6.697, 5.506], [0.596, 8.558, 11.91], [0.62, 4.934, 9.384], [10.616, 2.97, 14.482], [8.843, 1.992, 6.172], [10.344, 5.91, 5.889], [7.461, 5.685, 8.704], [9.013, 8.357, 6.151], [1.593, 8.544, 7.876], [6.001, 9.295, 11.613], [6.5, 4.325, 5.551], [5.514, 9.095, 10.09], [10.158, 9.826, 12.25], [5.953, 2.95, 6.153], [1.694, 7.81, 9.315], [7.317, 8.354, 11.774], [3.918, 0.04, 8.738], [9.965, 5.52, 10.366], [9.849, 5.767, 11.973], [4.241, 8.969, 9.095], [9.634, 3.344, 5.682], [9.035, 6.769, 6.353], [1.346, 0.962, 8.544], [1.796, 2.777, 11.176], [6.767, 2.797, 12.758], [6.416, 5.857, 5.973], [0.561, 8.388, 10.295], [2.049, 9.017, 6.393], [6.978, 1.868, 10.155], [10.226, 0.905, 8.575], [7.039, 6.447, 10.038], [4.352, 7.884, 7.845], [3.193, 3.701, 6.501], [1.66, 6.185, 9.229], [7.114, 6.737, 11.604], [0.735, 9.336, 5.536], [3.087, 8.28, 9.985], [4.954, 8.68, 12.791], [9.304, 1.963, 7.741], [7.223, 1.617, 11.757], [8.743, 6.346, 7.926], [9.842, 10.011, 7.848], [10.38, 4.445, 12.706], [4.4, 3.028, 5.588], [8.723, 1.435, 12.259], [3.531, 5.275, 6.982], [5.134, 3.643, 10.302], [3.171, 1.94, 10.78], [7.236, 1.981, 5.837], [2.794, 10.474, 6.5], [9.833, 9.723, 6.248], [7.792, 6.409, 5.398], [10.07, 0.827, 11.676], [0.867, 1.745, 11.996], [3.943, 6.858, 6.608], [9.801, 0.837, 10.094], [7.516, 4.09, 9.021], [10.575, 7.132, 12.476], [2.828, 7.73, 5.795], [3.059, 2.506, 7.624], [2.815, 0.906, 7.853], [6.311, 0.296, 12.047], [3.112, 0.406, 19.676], [3.372, 5.65, 16.824], [6.034, 7.52, 14.619], [2.724, 8.478, 19.737], [1.085, 5.93, 23.014], [3.55, 7.213, 14.79], [1.833, 6.501, 15.741], [1.175, 10.449, 19.52], [2.836, 8.594, 21.91], [8.084, 5.93, 23.014], [7.194, 7.156, 17.147], [11.114, 6.822, 17.22], [8.085, 7.183, 21.431], [10.35, 8.876, 19.815], [9.834, 8.594, 21.913], [9.884, 1.02, 19.716], [8.082, 4.459, 21.627], [6.331, 3.343, 21.916], [1.083, 9.709, 21.627], [9.833, 4.782, 23.442], [8.086, 0.678, 23.02], [8.082, 1.932, 21.439], [2.71, 2.633, 16.255], [1.084, 0.677, 23.021], [6.339, 10.031, 23.442], [2.834, 4.78, 23.444], [2.622, 4.094, 17.977], [3.046, 3.22, 19.706], [8.087, 9.711, 21.623], [7.852, 2.002, 17.867], [6.759, 3.63, 17.977], [6.204, 3.077, 19.784], [6.329, 1.975, 23.393], [8.128, 9.513, 18.572], [2.832, 7.223, 23.382], [1.087, 7.347, 19.182], [6.334, 7.225, 23.384], [4.583, 5.93, 23.012], [7.828, 0.734, 19.418], [4.581, 4.457, 21.624], [9.832, 10.029, 23.445], [9.836, 1.973, 23.393], [4.54, 9.338, 19.04], [9.673, 6.602, 19.351], [5.098, 6.813, 16.256], [2.831, 1.97, 23.395], [7.88, 7.631, 19.05], [6.331, 4.784, 23.438], [4.525, 1.863, 19.362], [0.916, 1.814, 18.27], [1.29, 9.514, 17.693], [2.832, 3.34, 21.919], [1.084, 7.182, 21.429], [4.584, 7.183, 21.429], [2.836, 10.028, 23.44], [4.478, 2.802, 12.972], [9.836, 7.223, 23.386], [1.618, 8.668, 15.478], [3.769, 10.758, 14.726], [1.084, 1.93, 21.437], [4.749, 3.122, 17.621], [0.663, 0.291, 15.73], [9.832, 3.342, 21.918], [3.19, 9.062, 14.098], [4.581, 1.931, 21.437], [6.337, 8.594, 21.91], [7.783, 5.138, 18.696], [4.586, 0.677, 23.02], [4.589, 9.71, 21.626], [9.937, 3.395, 19.466], [9.867, 5.072, 18.138], [1.084, 4.457, 21.627], [1.157, 9.676, 16.352], [2.705, 4.044, 11.769], [4.595, 0.506, 17.64], [6.355, 5.12, 16.46], [4.518, 8.231, 17.399], [1.032, 5.218, 14.564], [0.793, 2.199, 16.144], [0.766, 4.021, 17.029], [4.388, 1.607, 16.033], [5.692, 2.685, 13.608], [10.842, 4.214, 13.986], [8.777, 5.383, 16.429], [2.014, 8.897, 12.561], [5.733, 6.448, 12.427], [6.132, 8.228, 19.77], [5.564, 7.475, 13.353], [7.544, 5.862, 16.725], [10.39, 2.174, 19.146], [5.817, 2.446, 14.943], [1.561, 5.39, 19.045], [5.919, 0.331, 19.733]]}, "run_times": ["melt and quench of 2 cells with the learned potential PET-MAD, 64 runs (165 atoms): 3,891 to 7,274 s each on 4 vCPUs (AMD EPYC).", "r²SCAN relaxation, 127 runs (165 atoms): 132 to 909 s each on 16 vCPUs (AMD EPYC, Intel Xeon).", "HSE06 single point, 4 runs (165 atoms): 714 to 772 s each on 16 vCPUs (Intel Xeon)."]}